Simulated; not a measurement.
{"material": "amorphous SiO₂/largely crystalline HfO₂ with an oxide layer of 75% Ga and 25% La", "family": "dipole layers between amorphous silica and largely crystalline hafnia", "design": {"dopant": "Ga", "codopant": "La", "share": 25}, "added_cations_1e14_per_cm2": {"Ga": 5.44, "La": 1.81}, "method": "Learned potentials made this structure. NEP89 quenched the two films, and PET-MAD relaxed them, and then, with every mass set to 25 u, melted the middle of the stack at 5000 K, held it at 3200 K for 4.5 ps, cooled it to 1400 K in 9 ps and then to 100 K, and relaxed it. r²SCAN at 500 eV (PAW, Γ point, dipole correction) then relaxed it for up to 12 steps, towards 0.12 eV/Å. Atoms tagged 0 stayed where the potentials put them, and those tagged 2 moved as one body. The undoped stacks' and crystalline oxides' values were calculated beforehand in the DFT code, with the same PAW files. A threshold shift is the vacuum step of a blank, which is the same stack with a layer of HfO₂, less this stack's.", "check_against_measurements": "This method missed its check: for six elements, differences between mean shifts were 0.32 V off, where 0.25 was allowed and predicting no change gives 0.44. That supports a large change's direction, and not its size. The other quantities are unchecked. No measured shift was compared for Ga.", "limits": "There is no silicon channel, gate metal or fixed charge, and the layer was put at the interface by hand. The potentials have no explicit long-range electrostatics. PET-MAD's energies favour large dipoles more than r²SCAN's do, so it probably exaggerates differences between layers. The slab's free faces can set its gap. The melt's height is fixed by an assumed volume for each oxide, which the added thickness mostly repeats.", "note": "This is one small glass. Its step scatters from glass to glass by 0.6 to 1.2 V, depending on the layer, so only the mean of many is a prediction. A state's shares are as the DFT code divides it among the atoms, and another division would give other shares.", "zero_of_the_shifts": "The blank only adds HfO₂ to HfO₂, which should shift nothing, yet its vacuum step lies 0.26 ± 0.05 V from that of the stack with no layer, for an unknown cause. So the zero of these shifts is unsure by about that much, and those from the blank were mostly more negative than the measured ones. This layer's mean shift is negative from the blank and positive from the stack with no layer, so the calculation doesn't show which way it moves a threshold.", "threshold_shift_of_all_cells_V": {"mean": -0.151, "standard_error": 0.07, "cells": 128, "mean_from_the_stack_with_no_layer": 0.114}, "r2SCAN": {"vacuum_step_hafnia_less_silica_eV": -2.461, "slab_gap_eV": 3.718, "highest_filled_state_shares": {"O": 0.95, "Si": 0.03, "Hf": 0.0, "La": 0.01, "Ga": 0.0}, "lowest_empty_state_shares": {"O": 0.53, "Si": 0.02, "Hf": 0.21, "La": 0.01, "Ga": 0.23}, "threshold_shift_V": 1.122, "largest_force_left_eV_per_angstrom": 0.11, "dopants": {"Ga": {"effective_coordination_number": 4.12, "oxygen_bond_angstrom": 1.87, "share_of_its_oxygens_on_Si": 0.55, "share_of_its_oxygens_on_Hf": 0.5}, "La": {"effective_coordination_number": 4.94, "oxygen_bond_angstrom": 2.401, "share_of_its_oxygens_on_Si": 0.77, "share_of_its_oxygens_on_Hf": 0.23}}, "Si_O_Si_bridges": 39, "oxygens_on_one_Si": 18, "O_O_bonds": 0}, "structure_from_the_learned_potentials": {"cell_angstrom": [10.5, 10.5, 29.0], "elements": "O Si O O O O Si O O O Si O O O Si O O Si O Si O Si O O O Si O Si Si O Si Si O O O O Si O O O O O Si O O O O O Si Si Si Si O O O O O O O O Si O O Si Si Si O O Si O Si O Hf O O O Hf Hf Hf O O O Hf Hf O O O Hf Hf O O Hf O O O O Hf O O Hf Hf Hf O O O O O O Hf O Hf O O O O O Hf O Hf Hf O Hf O Hf O O O O O O Hf O Hf O O O O O Hf Hf O O O O O O O La O Ga Ga Ga O O O Ga O Ga O O La Ga O O", "tags": "10101111011001011011101010001011110111000010000100101010010000010110110022222221112212211212111112211222112221112121212121212121221122121211121111111111111111111111", "positions_angstrom": [[9.069, 0.249, 10.454], [9.276, 6.598, 8.889], [1.126, 10.286, 10.528], [2.996, 5.014, 5.172], [7.836, 2.597, 10.791], [9.69, 9.465, 12.675], [1.466, 4.429, 16.204], [2.426, 1.563, 13.412], [1.563, 6.036, 6.903], [8.717, 6.305, 10.372], [1.143, 2.339, 12.745], [9.256, 2.443, 7.456], [2.486, 1.594, 8.896], [4.667, 10.485, 13.624], [8.118, 1.306, 7.345], [10.424, 1.263, 12.524], [7.576, 5.111, 14.892], [5.619, 5.34, 8.443], [3.483, 0.439, 11.326], [2.644, 0.288, 9.944], [0.496, 3.534, 13.557], [3.418, 9.474, 7.426], [5.084, 5.471, 15.932], [8.483, 7.932, 8.37], [6.982, 2.347, 13.256], [4.455, 5.193, 5.875], [5.246, 6.572, 5.512], [1.819, 4.564, 6.239], [7.039, 3.379, 11.95], [4.248, 5.209, 7.532], [3.117, 0.16, 12.909], [1.329, 3.891, 10.234], [3.975, 5.492, 12.635], [0.644, 3.029, 16.295], [0.328, 7.123, 8.835], [6.073, 7.393, 14.481], [10.296, 0.044, 11.48], [2.88, 4.5, 10.384], [0.644, 3.569, 8.743], [4.739, 2.2, 7.589], [10.146, 8.079, 6.461], [4.772, 8.794, 6.85], [8.726, 9.737, 14.009], [6.522, 4.073, 7.924], [7.016, 1.912, 6.311], [3.622, 9.763, 9.028], [6.17, 6.789, 7.97], [6.473, 0.359, 11.087], [5.922, 2.996, 6.833], [5.887, 7.631, 6.597], [7.668, 1.068, 10.294], [8.675, 8.676, 6.945], [5.462, 3.647, 11.614], [8.685, 10.321, 6.994], [1.506, 2.588, 11.173], [0.257, 4.085, 6.136], [2.465, 3.141, 6.76], [0.177, 4.781, 10.935], [2.119, 8.528, 7.279], [7.323, 1.287, 8.76], [10.026, 3.853, 7.59], [3.101, 0.407, 6.693], [5.366, 3.873, 5.573], [6.492, 6.124, 15.404], [0.922, 7.451, 7.342], [9.389, 5.5, 11.628], [8.148, 4.552, 12.25], [9.201, 5.213, 7.99], [4.311, 4.792, 11.203], [5.208, 5.497, 10.002], [3.167, 1.871, 7.441], [7.318, 8.254, 6.107], [9.729, 2.418, 22.299], [8.374, 9.422, 23.759], [3.124, 5.918, 23.769], [8.374, 5.917, 23.76], [9.742, 5.916, 22.292], [7.073, 4.165, 23.398], [9.742, 9.419, 22.29], [7.0, 6.076, 19.609], [7.031, 6.733, 16.891], [4.281, 9.445, 20.067], [1.827, 7.667, 23.399], [7.079, 7.668, 23.39], [2.66, 4.341, 15.175], [8.316, 0.682, 21.809], [5.924, 2.42, 23.827], [10.439, 2.272, 18.03], [8.259, 7.68, 19.78], [3.066, 4.16, 21.818], [6.697, 0.871, 18.06], [1.82, 0.67, 23.406], [8.678, 2.366, 16.883], [1.872, 7.582, 17.953], [4.299, 4.072, 18.275], [9.462, 7.765, 17.96], [5.323, 9.624, 18.175], [0.672, 2.418, 23.828], [5.595, 4.165, 22.014], [5.517, 2.463, 18.715], [2.816, 4.226, 19.672], [4.49, 5.918, 22.296], [0.346, 4.165, 22.016], [5.934, 5.923, 23.819], [9.409, 2.226, 19.952], [1.625, 2.596, 19.615], [3.078, 7.67, 21.814], [5.594, 0.672, 22.014], [4.478, 2.419, 22.305], [6.936, 2.384, 20.115], [2.698, 0.801, 19.662], [9.757, 4.26, 18.399], [5.935, 9.416, 23.82], [9.336, 0.194, 17.996], [5.605, 7.669, 22.002], [8.943, 0.569, 14.916], [7.073, 0.671, 23.398], [6.769, 4.042, 18.174], [4.489, 9.42, 22.298], [0.543, 9.405, 18.068], [3.116, 2.421, 23.787], [3.047, 7.662, 19.692], [8.317, 4.159, 21.81], [8.161, 4.161, 19.644], [0.683, 5.921, 23.823], [9.514, 6.029, 20.119], [3.123, 9.421, 23.77], [4.277, 5.898, 20.094], [0.346, 0.672, 22.015], [3.065, 0.682, 21.82], [5.493, 5.735, 18.238], [1.89, 4.666, 17.809], [1.821, 4.165, 23.405], [8.366, 2.42, 23.778], [9.08, 8.422, 14.945], [0.356, 7.668, 22.006], [4.143, 2.433, 20.231], [8.329, 7.67, 21.805], [8.102, 0.589, 19.715], [0.373, 5.977, 18.336], [9.428, 9.421, 20.205], [0.682, 9.415, 23.822], [1.694, 5.98, 19.923], [4.389, 9.317, 16.264], [7.002, 9.494, 16.457], [0.407, 5.705, 16.166], [1.341, 0.735, 18.061], [0.803, 7.696, 13.965], [2.211, 9.392, 13.191], [5.636, 9.12, 14.849], [3.777, 5.575, 14.488], [6.196, 0.706, 12.81], [4.563, 7.631, 18.223], [1.762, 9.392, 19.726], [6.977, 9.195, 19.353], [8.083, 0.647, 16.609], [7.107, 9.797, 13.689], [8.243, 8.063, 16.521], [9.922, 6.393, 12.817], [2.926, 7.143, 14.938], [9.056, 3.384, 14.729], [2.819, 8.289, 16.328], [4.174, 0.83, 18.252], [1.177, 9.157, 16.184]]}, "structure_after_r2SCAN": {"cell_angstrom": [10.5, 10.5, 29.0], "elements": "O Si O O O O Si O O O Si O O O Si O O Si O Si O Si O O O Si O Si Si O Si Si O O O O Si O O O O O Si O O O O O Si Si Si Si O O O O O O O O Si O O Si Si Si O O Si O Si O Hf O O O Hf Hf Hf O O O Hf Hf O O O Hf Hf O O Hf O O O O Hf O O Hf Hf Hf O O O O O O Hf O Hf O O O O O Hf O Hf Hf O Hf O Hf O O O O O O Hf O Hf O O O O O Hf Hf O O O O O O O La O Ga Ga Ga O O O Ga O Ga O O La Ga O O", "tags": "10101111011001011011101010001011110111000010000100101010010000010110110022222221112212211212111112211222112221112121212121212121221122121211121111111111111111111111", "positions_angstrom": [[9.171, 0.329, 10.364], [9.276, 6.598, 8.889], [1.202, 10.27, 10.493], [2.996, 5.014, 5.172], [7.881, 2.597, 10.782], [9.774, 9.454, 12.52], [1.629, 4.38, 15.989], [2.504, 1.554, 13.381], [1.563, 6.036, 6.903], [8.716, 6.321, 10.367], [1.241, 2.336, 12.697], [9.256, 2.443, 7.456], [2.486, 1.594, 8.896], [4.76, 10.508, 13.554], [8.118, 1.306, 7.345], [10.512, 1.268, 12.477], [7.727, 5.131, 14.781], [5.619, 5.34, 8.443], [3.562, 0.502, 11.278], [2.692, 0.304, 9.923], [0.627, 3.568, 13.475], [3.418, 9.474, 7.426], [5.238, 5.476, 15.775], [8.483, 7.932, 8.37], [7.011, 2.373, 13.232], [4.455, 5.193, 5.875], [5.246, 6.572, 5.512], [1.819, 4.564, 6.239], [7.057, 3.386, 11.913], [4.248, 5.209, 7.532], [3.217, 0.177, 12.85], [1.351, 3.904, 10.208], [4.043, 5.538, 12.546], [0.806, 2.984, 16.104], [0.328, 7.123, 8.835], [6.192, 7.387, 14.296], [10.374, 0.075, 11.398], [2.9, 4.523, 10.34], [0.644, 3.569, 8.743], [4.739, 2.2, 7.589], [10.146, 8.079, 6.461], [4.772, 8.794, 6.85], [8.822, 9.723, 13.846], [6.522, 4.073, 7.924], [7.016, 1.912, 6.311], [3.622, 9.763, 9.028], [6.17, 6.789, 7.97], [6.566, 0.325, 11.051], [5.922, 2.996, 6.833], [5.887, 7.631, 6.597], [7.733, 1.075, 10.265], [8.675, 8.676, 6.945], [5.477, 3.624, 11.57], [8.685, 10.321, 6.994], [1.578, 2.599, 11.13], [0.257, 4.085, 6.136], [2.465, 3.141, 6.76], [0.19, 4.781, 10.911], [2.119, 8.528, 7.279], [7.323, 1.287, 8.76], [10.026, 3.853, 7.59], [3.101, 0.407, 6.693], [5.366, 3.873, 5.573], [6.629, 6.146, 15.233], [0.922, 7.451, 7.342], [9.4, 5.5, 11.596], [8.158, 4.56, 12.204], [9.201, 5.213, 7.99], [4.338, 4.785, 11.148], [5.247, 5.507, 9.995], [3.167, 1.871, 7.441], [7.318, 8.254, 6.107], [9.926, 2.418, 22.052], [8.571, 9.421, 23.512], [3.32, 5.917, 23.522], [8.57, 5.917, 23.514], [9.938, 5.916, 22.045], [7.269, 4.165, 23.151], [9.938, 9.419, 22.043], [7.2, 6.067, 19.394], [7.155, 6.764, 16.72], [4.48, 9.446, 19.843], [2.023, 7.667, 23.152], [7.275, 7.668, 23.143], [2.862, 4.258, 15.014], [8.512, 0.681, 21.562], [6.121, 2.42, 23.58], [10.612, 2.256, 17.82], [8.442, 7.676, 19.541], [3.262, 4.16, 21.571], [6.868, 0.868, 17.843], [2.016, 0.669, 23.159], [8.826, 2.358, 16.73], [2.027, 7.58, 17.746], [4.474, 4.073, 18.037], [9.626, 7.75, 17.73], [5.5, 9.623, 17.949], [0.868, 2.418, 23.581], [5.791, 4.165, 21.767], [5.698, 2.471, 18.471], [2.999, 4.216, 19.432], [4.686, 5.918, 22.049], [0.542, 4.165, 21.769], [6.13, 5.923, 23.572], [9.604, 2.214, 19.741], [1.819, 2.587, 19.401], [3.274, 7.67, 21.568], [5.79, 0.672, 21.767], [4.674, 2.419, 22.058], [7.122, 2.391, 19.87], [2.891, 0.798, 19.425], [9.942, 4.25, 18.193], [6.131, 9.416, 23.573], [9.502, 0.18, 17.772], [5.801, 7.669, 21.755], [9.058, 0.561, 14.737], [7.269, 0.67, 23.15], [6.948, 4.055, 17.944], [4.685, 9.419, 22.051], [0.704, 9.407, 17.884], [3.312, 2.42, 23.54], [3.229, 7.654, 19.46], [8.513, 4.159, 21.563], [8.338, 4.164, 19.401], [0.879, 5.921, 23.576], [9.72, 6.046, 19.883], [3.32, 9.421, 23.523], [4.474, 5.887, 19.87], [0.542, 0.672, 21.768], [3.261, 0.681, 21.572], [5.666, 5.738, 18.036], [2.052, 4.636, 17.594], [2.017, 4.165, 23.158], [8.562, 2.42, 23.531], [9.2, 8.413, 14.764], [0.553, 7.668, 21.759], [4.34, 2.434, 19.992], [8.526, 7.67, 21.558], [8.281, 0.588, 19.482], [0.559, 5.971, 18.109], [9.638, 9.415, 19.957], [0.878, 9.415, 23.574], [1.893, 5.968, 19.698], [4.527, 9.302, 16.083], [7.14, 9.48, 16.285], [0.577, 5.66, 15.954], [1.509, 0.727, 17.86], [0.923, 7.678, 13.797], [2.35, 9.381, 13.1], [5.746, 9.108, 14.664], [3.911, 5.566, 14.375], [6.274, 0.734, 12.745], [4.735, 7.626, 18.017], [1.972, 9.387, 19.502], [7.168, 9.2, 19.141], [8.228, 0.643, 16.412], [7.205, 9.792, 13.555], [8.385, 8.063, 16.334], [9.944, 6.379, 12.788], [3.029, 7.109, 14.803], [9.167, 3.389, 14.582], [2.94, 8.316, 16.123], [4.355, 0.826, 18.02], [1.292, 9.164, 15.996]]}, "run_times": ["melt and quench of 2 cells with the learned potential PET-MAD, 64 runs (164 atoms): 2,254 to 5,695 s each on 4 vCPUs (AMD EPYC, Intel Xeon).", "r²SCAN relaxation, 128 runs (164 atoms): 129 to 1,368 s each on 16 vCPUs (AMD EPYC, Intel Xeon).", "HSE06 single point, 4 runs (164 atoms): 398 to 776 s each on 16 vCPUs (AMD EPYC)."]}